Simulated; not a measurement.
{"formula": "AgCl", "space_group": "Fm-3m", "property": "the elastic constants, and the bulk, shear and Young's moduli", "method": {"name": "small strains, starting from the crystal as relaxed in LDA", "program": "our DFT code", "run_in": "LDA", "as_run": ["Our DFT code strained the relaxed crystal, in LDA."], "in_general": "The cell is strained slightly along each independent direction, its atoms are relaxed, and the elastic constants are read from the stresses, in the ground state's own method and magnetic order. The moduli are Hill's means for a dense polycrystal at 0 K. They say how a perfect crystal gives at first, and nothing of when it yields or breaks. Our DFT code, VASP or ABINIT gives the forces and stresses, and our own scripts fit the constants to them. Outside our DFT code they also relax the atoms, and they correct VASP's stress for its cutoff."}, "notes": ["Our DFT code strained the relaxed crystal, in LDA."], "caution": "Some of these results are doubtful; see the notes after them.", "structure": {"cell": {"a": 5.354}, "sites": [["Ag", "4a", 0, 0, 0], ["Cl", "4b", 0.5, 0.5, 0.5]], "relaxed_in": "LDA", "starting_structure": "a measured one from the Crystallography Open Database"}, "values": {"bulk_modulus_in_GPa": 70, "shear_modulus_in_GPa": 9, "Young's_modulus_in_GPa": 26}, "notes_on_the_results": {"notes": ["Elastic constants in GPa (atoms relaxed under strains of about 1%): C₁₁ = 97.8, C₁₂ = 55.4, C₄₄ = 4.5.", "A polycrystal, by Hill's mean: bulk modulus 69.5 GPa, shear modulus 8.9 GPa, Young's modulus 25.5 GPa, Poisson's ratio 0.44. The crystal is so anisotropic that the mean is only a rough guide, since Reuss's and Voigt's bounds put the shear modulus between 6.6 and 11.2 GPa."]}, "run_times": {"this_calculation": ["Our DFT code, LDA relaxation in a fixed cell for the elastic constants, 2 runs (2 atoms, 11×11×11 k-mesh, 1 step): 9 s each on 4 vCPUs (Intel Xeon)."]}}